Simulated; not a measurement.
{"formula": "LaYO2Se", "space_group": "P2_1/m", "property": "Bader charges", "method": {"name": "r²SCAN, with Bader's analysis of the density", "program": "our DFT code", "known_error": "In our tests on over 100 crystals, our DFT code's and VASP's mean charges of an element differed by 0.01 e in the median, and by about 0.3 e at most, in perchlorates, where our DFT code's match a calculation with all the electrons."}, "notes": ["A Bader charge is not an oxidation state: in a salt it's usually smaller, and in an alloy it also counts how the atoms share the space.", "Our own script averages the atoms' charges, and gives any maximum of the density on a bond between two like atoms of a non-metal or metalloid to those atoms.", "The remaining notes are on the crystal's structure and ground state.", "The gap in r²SCAN is typically 20 to 30% too narrow, by our tests."], "structure": {"cell": {"a": 6.674, "b": 4.107, "c": 7.815, "beta": 108.38}, "sites": [["La", "2e", 0.1919, 0.25, 0.4282], ["Y", "2e", 0.1709, 0.25, 0.9204], ["O", "2e", 0.9855, 0.25, 0.6299], ["O", "2e", 0.9853, 0.25, 0.1117], ["Se", "2e", 0.549, 0.25, 0.2466]], "relaxed_in": "r²SCAN", "starting_structure": "a calculated one from the Alexandria database"}, "values": {"mean_charges_e": {"La": 2.04, "Y": 2.16, "O": -1.4, "Se": -1.41}, "mean_basin_volumes_Å3": {"La": 20.2, "Y": 14.2, "O": 14.3, "Se": 38.8}}, "ground_state": {"method": "r²SCAN", "program": "our DFT code", "energy_above_hull_meV_per_atom": 16, "magnetic_order": "none"}, "run_times": {"this_property": ["Our DFT code, r²SCAN single point with Bader charges (10 atoms, 200 k-points): 21 s on 4 vCPUs (AMD EPYC)."]}}